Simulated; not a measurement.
{"formula": "CsH2PO4", "space_group": "P2_1/m", "property": "the elastic constants, and the bulk, shear and Young's moduli", "method": {"name": "small strains, starting from the crystal as relaxed in MS2", "program": "VASP 6.6.1", "run_in": "MS2", "as_run": ["VASP strained the relaxed crystal, in MS2."], "by_quantity": ["bulk modulus: MS2, Hill's mean"], "in_general": "The cell is strained slightly along each independent direction, its atoms are relaxed, and the elastic constants are read from the stresses, in the ground state's own method and magnetic order. The moduli are Hill's means for a dense polycrystal at 0 K. They say how a perfect crystal gives at first, and nothing of when it yields or breaks. Our DFT code, VASP or ABINIT gives the forces and stresses, and our own scripts fit the constants to them. Outside our DFT code they also relax the atoms, and they correct VASP's stress for its cutoff.", "caveats": ["In the real crystal, the H of each of the shortest hydrogen bonds lies in one of two places at random. Here it lies midway between them."]}, "notes": ["VASP strained the relaxed crystal, in MS2."], "caution": "Some of these results are doubtful; see the notes after them.", "values": {"bulk_modulus_in_GPa": 22, "shear_modulus_in_GPa": 10, "Young's_modulus_in_GPa": 26}, "structure": {"cell": {"a": 4.973, "b": 6.309, "c": 7.973, "beta": 109.04}, "sites": [["Cs", "2e", 0.4661, 0.25, 0.7342], ["H", "2a", 0, 0, 0], ["H", "2e", 0.6896, 0.25, 0.3473], ["P", "2e", 0.0337, 0.25, 0.2312], ["O", "2e", 0.3504, 0.25, 0.3187], ["O", "2e", 0.9005, 0.25, 0.3871], ["O", "4f", 0.0822, 0.5488, 0.8793]], "relaxed_in": "MS2", "starting_structure": "a calculated one from the Materials Project"}, "notes_on_the_results": {"notes": ["Elastic constants in GPa (atoms relaxed under strains of about 1%, x along a and y in the plane of a and b): C₁₁ = 78.7, C₁₂ = 9.9, C₁₃ = 9.1, C₂₂ = 32.3, C₂₃ = 15.4, C₃₃ = 33.7, C₄₄ = 10.9, C₅₅ = 6.2, C₆₆ = 6.2, C₁₅ = 4.2, C₂₅ = 0.1, C₃₅ = 2.9, C₄₆ = −2.5.", "A polycrystal, by Hill's mean: bulk modulus 22.4 GPa, shear modulus 10.1 GPa, Young's modulus 26.3 GPa, Poisson's ratio 0.30. The crystal is so anisotropic that the mean is only a rough guide, since Reuss's and Voigt's bounds put the shear modulus between 8.2 and 12.0 GPa."]}, "run_times": {"this_calculation": ["The learned potential PET-OMat, finite-difference Hessian to precondition DFT's relaxation, 9 runs (16 atoms): 11 to 14 s each on 4 vCPUs (AMD EPYC), summing to 1.9 min.", "VASP, MS2 relaxation in a fixed cell for the elastic constants, 9 runs (16 atoms, 72 k-points): from 2.0 min (2 steps) to 12 min (12 steps) on 16 vCPUs, summing to 55 min.", "Together these used 15 vCPU-hours."]}}